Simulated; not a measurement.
{"formula": "K3NpO4(O2)2", "space_group": "P2_1/c", "property": "altermagnetism and spin splitting", "method": {"name": "r²SCAN", "program": "dft", "known_error": "Its classing of a given order agreed with a second analysis for all 137 antiferromagnets in our tests, so it is as sure as the calculated order and structure."}, "notes": ["The values leave out spin–orbit coupling.", "The remaining notes are on the crystal's structure and ground state.", "Where the moments lie on non-metals, the gap in r²SCAN can be far narrower than a hybrid functional's.", "r²SCAN can choose the wrong magnetic order, or give one to a crystal that really has none."], "caution": "Some of these results are doubtful; see the notes after them.", "values": {"is_altermagnet": false, "largest_spin_moment_within_a_sphere_μB": 0.33, "best_other_order_less_best_altermagnet_meV_per_magnetic_atom": -0.3}, "structure": {"cell": {"a": 6.644, "b": 8.766, "c": 8.243, "beta": 119.41}, "sites": [["K", "2a", 0, 0, 0], ["K", "4e", 0.4286, 0.2242, 0.4299], ["Np", "2c", 0, 0, 0.5], ["O", "4e", 0.1088, 0.2016, 0.5527], ["O", "4e", 0.1731, 0.5339, 0.8796], ["O", "4e", 0.3185, 0.5776, 0.3001], ["O", "4e", 0.4849, 0.0228, 0.1806]], "relaxed_in": "r²SCAN", "starting_structure": "a calculated one from the Alexandria database"}, "ground_state": {"method": "r²SCAN", "program": "dft", "energy_above_hull_meV_per_atom": 55, "magnetic_order": "antiferromagnetic"}, "notes_on_the_results": {"notes": ["In the calculated order, spins are parallel out to 1.33 Å, and opposed in all of the O3–O4 pairs at 2.90 Å and in all of the O4–O4 pairs at 3.11 Å. An element's sites are numbered as they come in the structure. The real crystal's pattern can be another.", "It isn't an altermagnet, since a translation takes one spin's atoms to the other's, which makes the two spins' bands the same at every k-point. Of the orders that were searched, the best altermagnet lies within 1 meV per magnetic atom of it, which is too close to rank. That compares the best order of each sort on the structure and k-points of the search's rougher runs, and so leaves out what each gains by relaxing."]}}